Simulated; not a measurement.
{"formula": "MnPt8Cu2", "space_group": "C2/m", "property": "Bader charges", "method": {"name": "r²SCAN, with Bader's analysis of the density", "program": "our DFT code", "known_error": "In our tests on over 100 crystals, our DFT code's and VASP's mean charges of an element differed by 0.01 e in the median, and by about 0.3 e at most, in perchlorates, where our DFT code's match a calculation with all the electrons."}, "notes": ["A Bader charge is not an oxidation state: in a salt it's usually smaller, and in an alloy it also counts how the atoms share the space.", "Our own script averages the atoms' charges, and gives any maximum of the density on a bond between two like atoms of a non-metal or metalloid to those atoms.", "Electrons between the atoms, as in an electride, count as an atom's unless the density has a maximum there.", "The values leave out spin–orbit coupling.", "The remaining notes are on the crystal's structure and ground state.", "r²SCAN can give a metal moments that are too large, or that the real one lacks, and can choose the wrong order."], "values": {"mean_charges_e": {"Mn": 1.12, "Pt": -0.25, "Cu": 0.43}, "mean_basin_volumes_Å3": {"Mn": 9.4, "Pt": 16.3, "Cu": 10.3}}, "structure": {"cell": {"a": 13.945, "b": 3.885, "c": 6.154, "beta": 105.84}, "sites": [["Mn", "2a", 0, 0, 0], ["Pt", "4i", 0.0958, 0, 0.4499], ["Pt", "4i", 0.1819, 0, 0.9148], ["Pt", "4i", 0.3621, 0, 0.812], ["Pt", "4i", 0.4523, 0, 0.2742], ["Cu", "4i", 0.2733, 0, 0.3657]], "relaxed_in": "r²SCAN", "starting_structure": "a calculated one from the Alexandria database"}, "ground_state": {"method": "r²SCAN", "program": "our DFT code", "energy_above_hull_meV_per_atom": 38, "magnetic_order": "antiferromagnetic"}, "run_times": {"this_property": ["Our DFT code, r²SCAN single point with Bader charges (22 atoms, 300 k-points, spin-polarised): 1.8 min on 16 vCPUs (Intel Xeon)."]}}